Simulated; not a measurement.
{"formula": "BaZrTeO6", "space_group": "P-31c", "property": "refractive index and optical absorption", "method": {"name": "r²SCAN by independent particles, moved to HSE06's gap, without excitons, local fields, phonons or spin–orbit coupling", "program": "dft", "known_error": "In our tests on 54 crystals with direct gaps over 1.2 eV, it missed the refractive index measured below the gap by 3% on average, while Abbe numbers were about a quarter too high, and absorption near the edge was often only half the measured."}, "notes": ["If p, d or f levels of Te form a band edge, spin–orbit coupling mixes them, which can brighten a weak or forbidden transition, though not one that parity forbids.", "The remaining notes are on the crystal's structure and ground state.", "The gap in r²SCAN is typically 20 to 30% too narrow, by our tests."], "structure": {"cell": {"a": 5.452, "c": 11.33}, "sites": [["Ba", "2b", 0, 0, 0], ["Zr", "2c", "1/3", "2/3", 0.25], ["Te", "2d", "2/3", "1/3", 0.25], ["O", "12i", 0.0236, 0.3977, 0.6527]], "relaxed_in": "r²SCAN", "starting_structure": "a calculated one from the Alexandria database"}, "values": {"refractive_index_at_long_wavelengths": 1.82, "electronic_permittivity": 3.32, "refractive_index_at_589_nm": 1.85, "refractive_index_at_589_nm_by_polarisation": {"across c": 1.88, "along c": 1.8}, "birefringence_at_long_wavelengths": 0.072, "birefringence_at_589_nm": 0.08, "abbe_number": 42, "onset_of_direct_absorption_at_1_per_μm_eV": 5.3, "onset_above_band_gap_eV": 0.69, "onset_of_direct_absorption_at_10_per_μm_eV": 5.7, "direct_absorption_at_589_nm_per_μm": 0, "efficiency_of_an_ideal_solar_cell_0.5_μm_thick_by_direct_absorption_percent": 0.0}, "ground_state": {"method": "r²SCAN", "program": "dft", "energy_above_hull_meV_per_atom": 12, "magnetic_order": "none"}, "notes_on_the_results": {"notes": ["Every transition is moved up by 1.11 eV, which makes the least direct gap 4.62 eV, as in HSE06. That is also its band gap.", "The transition across r²SCAN's least direct gap, at Γ, is weak: its Kane energy 2|p|²/m is 0.15 eV, as a mean over polarisations (0.00 across c and 0.44 along c). The first transition at that point whose mean Kane energy is 1 eV or more lies 1.12 eV higher.", "Direct absorption that is under 1 per μm, but can still matter in a thick piece, begins at the least direct gap of 4.62 eV.", "Up to 12 eV, the mean ε₂, smoothed, has peaks of 2.2 at 6.0 eV, 2.7 at 7.8 eV and 6.5 at 10.0 eV.", "The onsets share the error of HSE06's gap. In our tests on crystals other than halides to which it gave 4 to 6 eV, HSE06 missed 14 measured band gaps by 0.4 eV on average, nearly always too narrow, and 28 edges of absorption by as much, either way."]}, "run_times": {"this_property": ["HSE06 single point (18 atoms, 32 k-points): 20 s on 16 vCPUs (AMD EPYC).", "r²SCAN single point with independent-particle optics, 2 runs (18 atoms, 75 k-points): 16 s (1 k-point for the optics, 54 empty bands) and 8.6 min (80 empty bands) on 4 vCPUs (AMD EPYC).", "Together these used 41 vCPU-minutes."]}}